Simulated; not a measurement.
{"formula": "Rb3Lu(PO4)2", "space_group": "P-3m1", "property": "electronic permittivity and Born charges", "method": {"name": "HSE06 perturbation theory, with the ions held, on the structure from r²SCAN", "program": "dft", "known_error": "In our tests of HSE06 on 19 crystals without moments, the electronic permittivity was typically 2% from the measured one, and at worst 35% too low."}, "notes": ["The indices and the reflectance, at normal incidence, hold well below the gap and above the vibrations, and the polarisability is by Clausius and Mossotti's relation. A single permittivity is a mean over directions, and the single index and the reflectance follow from the mean electronic permittivity. The principal indices are listed lowest first, and the birefringence is their spread.", "Tensors have x along a and y in the plane of a and b, and a Born tensor is that of the atom at its site's listed position, with a row for each direction of the field. An element's sites are numbered in the structure's order.", "The structure's stability wasn't tested in HSE06.", "The remaining notes are on the crystal's structure and ground state.", "The gap in r²SCAN is typically 20 to 30% too narrow, by our tests."], "values": {"electronic_permittivity": 2.59, "refractive_index": 1.61, "principal_refractive_indices": [1.59, 1.621, 1.621], "birefringence": 0.032, "reflectance_below_the_gap": 0.055, "electronic_polarisability_Å3_per_formula_unit": 18.5, "electronic_permittivity_tensor": [[2.63, 0, 0], [0, 2.63, 0], [0, 0, 2.53]], "born_charges_e": [{"site": "Rb1", "mean": 1.29, "tensor": [[1.27, 0, 0], [0, 1.27, 0], [0, 0, 1.34]]}, {"site": "Rb2", "mean": 1.25, "tensor": [[1.24, 0, 0], [0, 1.24, 0], [0, 0, 1.27]]}, {"site": "Lu", "mean": 4.03, "tensor": [[4.25, 0, 0], [0, 4.25, 0], [0, 0, 3.59]]}, {"site": "P", "mean": 3.59, "tensor": [[3.72, 0, 0], [0, 3.72, 0], [0, 0, 3.32]]}, {"site": "O1", "mean": -1.67, "tensor": [[-1.29, 0, 0], [0, -1.29, 0], [0, 0, -2.42]]}, {"site": "O2", "mean": -1.94, "tensor": [[-2.53, 0.67, -0.72], [0.67, -1.75, 0.42], [-0.6, 0.34, -1.55]]}]}, "structure": {"cell": {"a": 5.644, "c": 8.08}, "sites": [["Rb", "1a", 0, 0, 0], ["Rb", "2d", "1/3", "2/3", 0.2467], ["Lu", "1b", 0, 0, 0.5], ["P", "2d", "1/3", "2/3", 0.7221], ["O", "2d", "1/3", "2/3", 0.9097], ["O", "6i", 0.1841, 0.8159, 0.6563]], "relaxed_in": "r²SCAN", "starting_structure": "a calculated one from the Materials Project"}, "ground_state": {"method": "r²SCAN", "program": "dft", "energy_above_hull_meV_per_atom": 0, "magnetic_order": "none"}, "run_times": {"this_property": ["HSE06 single point (14 atoms, 18 k-points): 11 s on 16 vCPUs (AMD EPYC).", "HSE06 DFPT permittivity and Born charges with their ground state (14 atoms, 18 k-points, further k-points of its own for the field's response): 41 s on 16 vCPUs (AMD EPYC).", "Together these used 14 vCPU-minutes."]}}